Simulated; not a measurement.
{"formula": "Ba4Bi5As2", "space_group": "P2/m", "property": "electric field gradients and quadrupole couplings", "method": {"name": "r²SCAN+rVV10", "program": "dft", "known_error": "In our tests on 74 crystals, 83 quadrupole couplings of various elements lay typically 10% from the measured ones, and within 25% four times in five, though small ones can be far off."}, "notes": ["The gradients are for atoms at rest. Vzz is the tensor's principal value of largest size. A coupling is the size of eQVzz/h, for the isotope's tabulated quadrupole moment Q (Stone, IAEA, INDC(NDS)-0833, 2021, and for Bi arXiv:2503.19488). A site's number counts its element's sites in the structure's order. The gradients are calculated with harder PAW data than usual, which can change the gradients at elements other than Bi by about a tenth.", "Spin–orbit coupling is left out, which can move the gradients at and beside Bi. In our tests it moved some heavy elements' by next to nothing, and Bi's in Bi₂Se₃ by over half."], "caution": "Some of these results are doubtful; see the notes after them.", "structure": {"cell": {"a": 8.155, "b": 4.949, "c": 9.657, "beta": 96.38}, "sites": [["Ba", "2m", 0.2684, 0, 0.5823], ["Ba", "2m", 0.2864, 0, 0.1385], ["Bi", "1b", 0, 0.5, 0], ["Bi", "2n", 0.031, 0.5, 0.3334], ["Bi", "2n", 0.348, 0.5, 0.8616], ["As", "2n", 0.4234, 0.5, 0.3821]], "relaxed_in": "r²SCAN+rVV10", "starting_structure": "a calculated one from the Alexandria database"}, "values": {"sites": {"Ba1": {"Vzz_1e21_V_per_m2": -3.93, "asymmetry": 0.43, "isotope": "137Ba", "quadrupole_coupling_size_MHz": 22.4, "highest_NQR_line_MHz": 11.6}, "Ba2": {"Vzz_1e21_V_per_m2": 2.43, "asymmetry": 0.0, "isotope": "137Ba", "quadrupole_coupling_size_MHz": 13.9, "highest_NQR_line_MHz": 6.93}, "Bi1": {"Vzz_1e21_V_per_m2": -87.3, "asymmetry": 0.72, "Vzz_axis": "along b", "isotope": "209Bi", "quadrupole_coupling_size_MHz": 891, "highest_NQR_line_MHz": 142}, "Bi2": {"Vzz_1e21_V_per_m2": -85.4, "asymmetry": 0.53, "Vzz_axis": "along b", "isotope": "209Bi", "quadrupole_coupling_size_MHz": 871, "highest_NQR_line_MHz": 142}, "Bi3": {"Vzz_1e21_V_per_m2": -91.8, "asymmetry": 0.45, "Vzz_axis": "along b", "isotope": "209Bi", "quadrupole_coupling_size_MHz": 937, "highest_NQR_line_MHz": 154}, "As": {"Vzz_1e21_V_per_m2": -22.9, "asymmetry": 0.51, "isotope": "75As", "quadrupole_coupling_size_MHz": 172, "highest_NQR_line_MHz": 89.6}}}, "ground_state": {"method": "r²SCAN+rVV10", "program": "dft", "energy_above_hull_meV_per_atom": 40, "magnetic_order": "none"}, "notes_on_the_results": {"notes": ["At Bi1, a coarser mesh of k-points changes the gradient by 7%.", "At Bi2, a coarser mesh of k-points changes the gradient by 8%.", "By Löwdin's projections, Bi1's p orbital along the axis of Vzz holds 1.41 electrons, and the two across it 0.99 each on average; Bi2's p orbital along the axis of Vzz holds 1.39 electrons, and the two across it 0.97 each on average; Bi3's p orbital along the axis of Vzz holds 1.39 electrons, and the two across it 0.98 each on average. These counts move charge from anions to cations, so they compare only between sites with like neighbours, and to about 0.03 electron. In our tests such counts followed large changes of a gradient, but not always those of about 10%.", "At Ba1, Ba2 and As, a coarser mesh of k-points may change the gradient by up to a quarter, or by 0.04 × 10²¹ V/m² where it is small.", "The remaining notes are on the crystal's structure and ground state.", "Spin–orbit coupling takes the ground state's density of states at the Fermi level from 0.38 to 0.30 per eV per atom."]}, "run_times": {"this_property": ["r²SCAN+rVV10 single point with electric field gradients, 2 runs (11 atoms, 800 eV cutoff): 29 s (240 k-points) and 83 s (480 k-points) on 16 vCPUs (AMD EPYC).", "r²SCAN+rVV10 single point (11 atoms, 240 k-points): 25 s on 16 vCPUs (AMD EPYC).", "Together these used 37 vCPU-minutes."]}}